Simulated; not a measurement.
{"material": "amorphous Y₀.₉La₀.₁O₁.₅ on 4H-SiC", "family": "amorphous insulators on GaN and silicon carbide", "design": {"channel": "4H-SiC", "host": "Y", "guest": "La", "share": 0.1, "nitrogen": 0}, "what": "one periodic stack of partly crystallised Y₀.₉La₀.₁O₁.₅ and 4H-SiC(0001), with two interfaces", "formula": "La4Y32C120H24O66Si120", "method": "Quenched from the melt with the learned potential PET-MAD, and partly relaxed in r²SCAN with the channel's inner planes held. The barriers use this stack's line-up, HSE06 edges for the channel, and dielectric-dependent PBE0 edges for the vibrating glass. The channel is two mirrored halves, whose backs are capped with hydrogen and face each other across a gap.", "check_against_measurements": {"summary": "Barriers for holes were compared with 18 photoemission values from three groups, mostly of simple oxides on GaN. A change of insulator within one group's values was 0.63 eV off, against 1.03 eV for predicting no change, but among the metal oxides alone it was hardly better than predicting no change. Barriers for electrons failed the same check (1.6 eV off, no better than no change), and oxynitrides, the interface's own dipole and the other properties are unchecked.", "properties": {"barrier for holes": {"bar": "missed, with an error in a change of 0.63 eV, where 0.5 was allowed and predicting no change gives 1.03", "least_change_taken_as_resolved": "0.65 eV"}}, "failed": {"barrier for electrons": "an error in a change of 1.63 eV, against a bar of 0.50 and 1.60 for predicting no change"}}, "known_limit": "Against 12 measured cases on GaN and SiC, ten of this method's conduction edges were within about 0.8 eV, as often high as low. MgO's was about 3 eV too low, and that of an oxide of Al and Ti 1.5 eV too high. So a change in the barrier for electrons between insulators was no better than predicting none.", "caveats": ["By our own rule, a cell is partly crystallised if its cations' strongest Bragg peak is over half a perfect crystal's. Glassy ones have 0.15 to 0.4 of it, and some lie between.", "The hybrid's gaps of these glasses can miss those of real films by about 2 eV either way. Silica's is 9.9 eV against a measured 8.9 (Afanas'ev and Stesmans, 2000), and MgO's barriers on GaN are 2.3 eV for holes and 0.1 for electrons, against a measured 1.2 and 2.8 (Supardan and colleagues, 2019)."], "caution": "Some of these results are doubtful; see the notes after them.", "quench_ps": 13.8, "partly_crystallised": true, "strongest_bragg_peak_of_the_cations": 0.637, "barriers_ev": {"electrons": -0.338, "holes": 2.763}, "r2scan_gap_at_one_k_point_ev": 2.127, "largest_force_left_ev_angstrom": 0.15, "structure_from_learned_potential": {"lattice_angstrom": [[9.228, 5.328, 0.0], [-9.228, 5.328, 0.0], [0.0, 0.0, 45.25]], "sites_fractional": [["Si", 0.9948, 0.5029, 0.6069], ["Si", 0.1674, 0.8373, 0.6059], ["Si", 0.9974, 0.9993, 0.6076], ["Si", 0.1646, 0.3327, 0.6076], ["Si", 0.3315, 0.6667, 0.6064], ["Si", 0.3325, 0.1663, 0.6057], ["Si", 0.4985, 0.4984, 0.607], ["Si", 0.6624, 0.8324, 0.6056], ["Si", 0.499, 0.9979, 0.6064], ["Si", 0.6624, 0.3305, 0.6043], ["Si", 0.8291, 0.6661, 0.6064], ["Si", 0.8313, 0.1666, 0.6024], ["C", 0.1637, 0.667, 0.5923], ["C", 0.3339, 0.0011, 0.5914], ["C", 0.1636, 0.1661, 0.5927], ["C", 0.331, 0.4981, 0.5926], ["C", 0.4972, 0.8322, 0.5914], ["C", 0.497, 0.333, 0.5912], ["C", 0.6637, 0.6655, 0.5919], ["C", 0.8323, 0.9995, 0.5918], ["C", 0.665, 0.1645, 0.5909], ["C", 0.8302, 0.5004, 0.5915], ["C", 0.9975, 0.8336, 0.5924], ["C", 0.9997, 0.3363, 0.5927], ["Si", 0.166, 0.6668, 0.5506], ["Si", 0.3334, 0.0, 0.5502], ["Si", 0.1661, 0.1665, 0.5507], ["Si", 0.3331, 0.4995, 0.5508], ["Si", 0.499, 0.8328, 0.5502], ["Si", 0.4992, 0.3336, 0.55], ["Si", 0.6658, 0.666, 0.5504], ["Si", 0.8334, 0.9998, 0.5499], ["Si", 0.6662, 0.1659, 0.5495], ["Si", 0.8332, 0.5007, 0.5502], ["Si", 0.9995, 0.8335, 0.5506], ["Si", 0.0003, 0.3342, 0.5502], ["C", 0.1667, 0.5, 0.5362], ["C", 0.3333, 0.8333, 0.5362], ["C", 0.1667, 1.0, 0.5362], ["C", 0.3333, 0.3333, 0.5362], ["C", 0.5, 0.6667, 0.5362], ["C", 0.5, 0.1667, 0.5362], ["C", 0.6667, 0.5, 0.5362], ["C", 0.8333, 0.8333, 0.5362], ["C", 0.6667, 1.0, 0.5362], ["C", 0.8333, 0.3333, 0.5362], ["C", 0.0, 0.6667, 0.5362], ["C", 0.0, 0.1667, 0.5362], ["Si", 0.1667, 0.5, 0.4943], ["Si", 0.3333, 0.8333, 0.4943], ["Si", 0.1667, 1.0, 0.4943], ["Si", 0.3333, 0.3333, 0.4943], ["Si", 0.5, 0.6667, 0.4943], ["Si", 0.5, 0.1667, 0.4943], ["Si", 0.6667, 0.5, 0.4943], ["Si", 0.8333, 0.8333, 0.4943], ["Si", 0.6667, 1.0, 0.4943], ["Si", 0.8333, 0.3333, 0.4943], ["Si", 0.0, 0.6667, 0.4943], ["Si", 0.0, 0.1667, 0.4943], ["C", 0.1667, 0.6667, 0.4804], ["C", 0.3333, 0.0, 0.4804], ["C", 0.1667, 0.1667, 0.4804], ["C", 0.3333, 0.5, 0.4804], ["C", 0.5, 0.8333, 0.4804], ["C", 0.5, 0.3333, 0.4804], ["C", 0.6667, 0.6667, 0.4804], ["C", 0.8333, 0.0, 0.4804], ["C", 0.6667, 0.1667, 0.4804], ["C", 0.8333, 0.5, 0.4804], ["C", 0.0, 0.8333, 0.4804], ["C", 0.0, 0.3333, 0.4804], ["Si", 0.1667, 0.6667, 0.4387], ["Si", 0.3333, 0.0, 0.4387], ["Si", 0.1667, 0.1667, 0.4387], ["Si", 0.3333, 0.5, 0.4387], ["Si", 0.5, 0.8333, 0.4387], ["Si", 0.5, 0.3333, 0.4387], ["Si", 0.6667, 0.6667, 0.4387], ["Si", 0.8333, 0.0, 0.4387], ["Si", 0.6667, 0.1667, 0.4387], ["Si", 0.8333, 0.5, 0.4387], ["Si", 0.0, 0.8333, 0.4387], ["Si", 0.0, 0.3333, 0.4387], ["C", 1.0, 0.5, 0.4249], ["C", 0.1667, 0.8333, 0.4249], ["C", 0.0, 0.0, 0.4249], ["C", 0.1667, 0.3333, 0.4249], ["C", 0.3333, 0.6667, 0.4249], ["C", 0.3333, 0.1667, 0.4249], ["C", 0.5, 0.5, 0.4249], ["C", 0.6667, 0.8333, 0.4249], ["C", 0.5, 1.0, 0.4249], ["C", 0.6667, 0.3333, 0.4249], ["C", 0.8333, 0.6667, 0.4249], ["C", 0.8333, 0.1667, 0.4249], ["Si", 1.0, 0.5, 0.383], ["Si", 0.1667, 0.8333, 0.383], ["Si", 0.0, 0.0, 0.383], ["Si", 0.1667, 0.3333, 0.383], ["Si", 0.3333, 0.6667, 0.383], ["Si", 0.3333, 0.1667, 0.383], ["Si", 0.5, 0.5, 0.383], ["Si", 0.6667, 0.8333, 0.383], ["Si", 0.5, 1.0, 0.383], ["Si", 0.6667, 0.3333, 0.383], ["Si", 0.8333, 0.6667, 0.383], ["Si", 0.8333, 0.1667, 0.383], ["C", 0.1667, 0.6667, 0.3691], ["C", 0.3333, 0.0, 0.3691], ["C", 0.1667, 0.1667, 0.3691], ["C", 0.3333, 0.5, 0.3691], ["C", 0.5, 0.8333, 0.3691], ["C", 0.5, 0.3333, 0.3691], ["C", 0.6667, 0.6667, 0.3691], ["C", 0.8333, 0.0, 0.3691], ["C", 0.6667, 0.1667, 0.3691], ["C", 0.8333, 0.5, 0.3691], ["C", 0.0, 0.8333, 0.3691], ["C", 0.0, 0.3333, 0.3691], ["H", 0.1667, 0.6667, 0.3455], ["H", 0.3333, 0.0, 0.3455], ["H", 0.1667, 0.1667, 0.3455], ["H", 0.3333, 0.5, 0.3455], ["H", 0.5, 0.8333, 0.3455], ["H", 0.5, 0.3333, 0.3455], ["H", 0.6667, 0.6667, 0.3455], ["H", 0.8333, 0.0, 0.3455], ["H", 0.6667, 0.1667, 0.3455], ["H", 0.8333, 0.5, 0.3455], ["H", 0.0, 0.8333, 0.3455], ["H", 0.0, 0.3333, 0.3455], ["Si", 0.0041, 0.5053, 0.0006], ["Si", 0.167, 0.8375, 0.9989], ["Si", 0.0024, 0.0031, 0.0001], ["Si", 0.1712, 0.3387, 1.0], ["Si", 0.3339, 0.6714, 0.9986], ["Si", 0.3455, 0.1764, 0.9995], ["Si", 0.5037, 0.5107, 0.0004], ["Si", 0.6707, 0.8406, 1.0], ["Si", 0.5049, 0.0075, 0.9972], ["Si", 0.6735, 0.3463, 0.0001], ["Si", 0.835, 0.6751, 0.0003], ["Si", 0.8379, 0.171, 0.9995], ["C", 0.1699, 0.6725, 0.0136], ["C", 0.3374, 0.0047, 0.0124], ["C", 0.1724, 0.1708, 0.0128], ["C", 0.3349, 0.5059, 0.0138], ["C", 0.5018, 0.8391, 0.0124], ["C", 0.5059, 0.343, 0.014], ["C", 0.6688, 0.6741, 0.0145], ["C", 0.8372, 0.0053, 0.014], ["C", 0.6705, 0.1738, 0.0125], ["C", 0.8386, 0.508, 0.0142], ["C", 0.0033, 0.839, 0.0141], ["C", 0.0033, 0.3368, 0.0136], ["Si", 0.1674, 0.6679, 0.0554], ["Si", 0.3341, 0.0005, 0.0549], ["Si", 0.1678, 0.1672, 0.0552], ["Si", 0.3334, 0.5012, 0.0555], ["Si", 0.4999, 0.8344, 0.0549], ["Si", 0.501, 0.3349, 0.0557], ["Si", 0.6669, 0.6679, 0.0558], ["Si", 0.8339, 0.0007, 0.0556], ["Si", 0.667, 0.1676, 0.055], ["Si", 0.8341, 0.5013, 0.0557], ["Si", 0.0007, 0.8343, 0.0556], ["Si", 0.0004, 0.3337, 0.0555], ["C", 0.1667, 0.5, 0.0694], ["C", 0.3333, 0.8333, 0.0694], ["C", 0.1667, 1.0, 0.0694], ["C", 0.3333, 0.3333, 0.0694], ["C", 0.5, 0.6667, 0.0694], ["C", 0.5, 0.1667, 0.0694], ["C", 0.6667, 0.5, 0.0694], ["C", 0.8333, 0.8333, 0.0694], ["C", 0.6667, 1.0, 0.0694], ["C", 0.8333, 0.3333, 0.0694], ["C", 0.0, 0.6667, 0.0694], ["C", 0.0, 0.1667, 0.0694], ["Si", 0.1667, 0.5, 0.1113], ["Si", 0.3333, 0.8333, 0.1113], ["Si", 0.1667, 1.0, 0.1113], ["Si", 0.3333, 0.3333, 0.1113], ["Si", 0.5, 0.6667, 0.1113], ["Si", 0.5, 0.1667, 0.1113], ["Si", 0.6667, 0.5, 0.1113], ["Si", 0.8333, 0.8333, 0.1113], ["Si", 0.6667, 1.0, 0.1113], ["Si", 0.8333, 0.3333, 0.1113], ["Si", 0.0, 0.6667, 0.1113], ["Si", 0.0, 0.1667, 0.1113], ["C", 0.1667, 0.6667, 0.1252], ["C", 0.3333, 0.0, 0.1252], ["C", 0.1667, 0.1667, 0.1252], ["C", 0.3333, 0.5, 0.1252], ["C", 0.5, 0.8333, 0.1252], ["C", 0.5, 0.3333, 0.1252], ["C", 0.6667, 0.6667, 0.1252], ["C", 0.8333, 0.0, 0.1252], ["C", 0.6667, 0.1667, 0.1252], ["C", 0.8333, 0.5, 0.1252], ["C", 0.0, 0.8333, 0.1252], ["C", 0.0, 0.3333, 0.1252], ["Si", 0.1667, 0.6667, 0.1669], ["Si", 0.3333, 0.0, 0.1669], ["Si", 0.1667, 0.1667, 0.1669], ["Si", 0.3333, 0.5, 0.1669], ["Si", 0.5, 0.8333, 0.1669], ["Si", 0.5, 0.3333, 0.1669], ["Si", 0.6667, 0.6667, 0.1669], ["Si", 0.8333, 0.0, 0.1669], ["Si", 0.6667, 0.1667, 0.1669], ["Si", 0.8333, 0.5, 0.1669], ["Si", 0.0, 0.8333, 0.1669], ["Si", 0.0, 0.3333, 0.1669], ["C", 1.0, 0.5, 0.1807], ["C", 0.1667, 0.8333, 0.1807], ["C", 0.0, 0.0, 0.1807], ["C", 0.1667, 0.3333, 0.1807], ["C", 0.3333, 0.6667, 0.1807], ["C", 0.3333, 0.1667, 0.1807], ["C", 0.5, 0.5, 0.1807], ["C", 0.6667, 0.8333, 0.1807], ["C", 0.5, 1.0, 0.1807], ["C", 0.6667, 0.3333, 0.1807], ["C", 0.8333, 0.6667, 0.1807], ["C", 0.8333, 0.1667, 0.1807], ["Si", 1.0, 0.5, 0.2226], ["Si", 0.1667, 0.8333, 0.2226], ["Si", 0.0, 0.0, 0.2226], ["Si", 0.1667, 0.3333, 0.2226], ["Si", 0.3333, 0.6667, 0.2226], ["Si", 0.3333, 0.1667, 0.2226], ["Si", 0.5, 0.5, 0.2226], ["Si", 0.6667, 0.8333, 0.2226], ["Si", 0.5, 1.0, 0.2226], ["Si", 0.6667, 0.3333, 0.2226], ["Si", 0.8333, 0.6667, 0.2226], ["Si", 0.8333, 0.1667, 0.2226], ["C", 0.1667, 0.6667, 0.2365], ["C", 0.3333, 0.0, 0.2365], ["C", 0.1667, 0.1667, 0.2365], ["C", 0.3333, 0.5, 0.2365], ["C", 0.5, 0.8333, 0.2365], ["C", 0.5, 0.3333, 0.2365], ["C", 0.6667, 0.6667, 0.2365], ["C", 0.8333, 0.0, 0.2365], ["C", 0.6667, 0.1667, 0.2365], ["C", 0.8333, 0.5, 0.2365], ["C", 0.0, 0.8333, 0.2365], ["C", 0.0, 0.3333, 0.2365], ["H", 0.1667, 0.6667, 0.2602], ["H", 0.3333, 0.0, 0.2602], ["H", 0.1667, 0.1667, 0.2602], ["H", 0.3333, 0.5, 0.2602], ["H", 0.5, 0.8333, 0.2602], ["H", 0.5, 0.3333, 0.2602], ["H", 0.6667, 0.6667, 0.2602], ["H", 0.8333, 0.0, 0.2602], ["H", 0.6667, 0.1667, 0.2602], ["H", 0.8333, 0.5, 0.2602], ["H", 0.0, 0.8333, 0.2602], ["H", 0.0, 0.3333, 0.2602], ["Y", 0.8994, 0.3152, 0.7445], ["O", 0.8254, 0.6633, 0.6427], ["O", 0.0404, 0.8593, 0.8511], ["Y", 0.3295, 0.2738, 0.7986], ["O", 0.9151, 0.3989, 0.9097], ["O", 0.3414, 0.024, 0.7522], ["Y", 0.8988, 0.2718, 0.87], ["Y", 0.0105, 0.823, 0.6746], ["O", 0.0004, 0.0059, 0.9634], ["Y", 0.8014, 0.6482, 0.7459], ["O", 0.7637, 0.4317, 0.7576], ["O", 0.6585, 0.1284, 0.7487], ["O", 0.5058, 0.5259, 0.9644], ["O", 0.7406, 0.0959, 0.8989], ["O", 0.7803, 0.9197, 0.6985], ["O", 0.1268, 0.254, 0.7026], ["O", 0.1077, 0.0781, 0.7947], ["O", 0.4029, 0.4855, 0.9058], ["O", 0.9198, 0.1107, 0.7502], ["O", 0.799, 0.6297, 0.6982], ["Y", 0.1832, 0.1593, 0.9384], ["O", 0.4321, 0.7946, 0.7502], ["O", 0.6557, 0.3165, 0.6393], ["O", 0.0088, 0.5054, 0.9645], ["O", 0.5667, 0.7163, 0.8474], ["Y", 0.6785, 0.9317, 0.7401], ["Y", 0.6342, 0.6887, 0.6744], ["Y", 0.1868, 0.752, 0.8594], ["O", 0.7435, 0.5564, 0.9069], ["Y", 0.707, 0.2198, 0.9336], ["O", 0.9396, 0.3272, 0.7959], ["Y", 0.5137, 0.6999, 0.9326], ["O", 0.5105, 0.0182, 0.9606], ["O", 0.1716, 0.753, 0.6963], ["La", 0.4729, 0.9851, 0.7926], ["O", 0.51, 0.2321, 0.7988], ["La", 0.7717, 0.6823, 0.8666], ["O", 0.5341, 0.2196, 0.9058], ["La", 0.1479, 0.4753, 0.9272], ["O", 0.681, 0.366, 0.9637], ["O", 0.3622, 0.5068, 0.7996], ["Y", 0.5268, 0.2395, 0.7428], ["O", 0.3253, 0.662, 0.6418], ["Y", 0.546, 0.4063, 0.9304], ["O", 0.1733, 0.8546, 0.6417], ["Y", 0.3823, 0.4958, 0.8575], ["Y", 0.1395, 0.5373, 0.8032], ["O", 0.3297, 0.6671, 0.962], ["O", 0.838, 0.1646, 0.963], ["O", 0.131, 0.7186, 0.9047], ["O", 0.3331, 0.1679, 0.6417], ["Y", 0.1288, 0.0957, 0.7378], ["Y", 0.8382, 0.0014, 0.9309], ["Y", 0.9086, 0.1068, 0.7997], ["Y", 0.1056, 0.0806, 0.8669], ["O", 0.7202, 0.2588, 0.8445], ["O", 0.0492, 0.191, 0.9047], ["La", 0.1724, 0.5418, 0.6777], ["Y", 0.6019, 0.6983, 0.8001], ["O", 0.8327, 0.6841, 0.965], ["O", 0.3679, 0.1933, 0.9632], ["O", 0.4081, 0.5468, 0.6972], ["O", 0.1997, 0.54, 0.8526], ["O", 0.4212, 0.9644, 0.8485], ["O", 0.7094, 0.8215, 0.9007], ["O", 0.6763, 0.8502, 0.9637], ["Y", 0.3684, 0.5453, 0.7441], ["O", 0.9837, 0.5024, 0.6431], ["O", 0.1739, 0.338, 0.9636], ["O", 0.5035, 0.2562, 0.6957], ["O", 0.6639, 0.835, 0.6409], ["O", 0.6154, 0.6821, 0.7507], ["O", 0.9877, 0.9969, 0.6438], ["Y", 0.3331, 0.3179, 0.6766], ["O", 0.144, 0.5306, 0.7509], ["Y", 0.5049, 0.2147, 0.8585], ["O", 0.6806, 0.9294, 0.7936], ["Y", 0.3637, 0.0238, 0.6725], ["O", 0.3058, 0.257, 0.8483], ["O", 0.9204, 0.0979, 0.8475], ["Y", 0.9397, 0.6217, 0.9344], ["O", 0.6033, 0.4629, 0.8429], ["O", 0.2228, 0.7829, 0.7976], ["O", 0.156, 0.3282, 0.644], ["Y", 0.3196, 0.9234, 0.9276], ["Y", 0.9351, 0.1325, 0.6756], ["O", 0.9818, 0.5928, 0.8264], ["Y", 0.7804, 0.4323, 0.6738], ["O", 0.3434, 0.3091, 0.7503], ["Y", 0.0369, 0.8262, 0.8023], ["O", 0.8903, 0.3238, 0.6954], ["O", 0.1587, 0.8325, 0.9626], ["O", 0.1727, 0.0264, 0.6956], ["O", 0.4993, 0.4949, 0.6433], ["O", 0.7964, 0.68, 0.7988], ["Y", 0.2179, 0.7863, 0.7428], ["O", 0.0225, 0.824, 0.7521], ["Y", 0.5904, 0.9127, 0.8711], ["Y", 0.7603, 0.4271, 0.8103], ["O", 0.2209, 0.0407, 0.9036], ["O", 0.4255, 0.8097, 0.9032], ["O", 0.5005, 0.0012, 0.6417]]}, "structure_after_r2scan": {"lattice_angstrom": [[9.228, 5.328, 0.0], [-9.228, 5.328, 0.0], [0.0, 0.0, 45.25]], "sites_fractional": [["Si", 0.9929, 0.4995, 0.6081], ["Si", 0.1643, 0.8331, 0.6057], ["Si", 0.9978, 0.9996, 0.608], ["Si", 0.1691, 0.3311, 0.6073], ["Si", 0.3304, 0.664, 0.6066], ["Si", 0.3312, 0.1619, 0.6059], ["Si", 0.4979, 0.4964, 0.6053], ["Si", 0.6599, 0.8314, 0.606], ["Si", 0.4967, 0.9953, 0.6064], ["Si", 0.6626, 0.3326, 0.6048], ["Si", 0.8291, 0.6674, 0.6065], ["Si", 0.8306, 0.1648, 0.598], ["C", 0.1619, 0.6636, 0.5929], ["C", 0.332, 0.9976, 0.5916], ["C", 0.1643, 0.1642, 0.5927], ["C", 0.3311, 0.4978, 0.592], ["C", 0.4957, 0.8309, 0.5917], ["C", 0.496, 0.3296, 0.5912], ["C", 0.6636, 0.6659, 0.5918], ["C", 0.831, 0.9978, 0.592], ["C", 0.6636, 0.1645, 0.5915], ["C", 0.8306, 0.5003, 0.5923], ["C", 0.9971, 0.8336, 0.5926], ["C", 0.0001, 0.3339, 0.5937], ["Si", 0.1653, 0.6661, 0.5508], ["Si", 0.3329, 0.9991, 0.5502], ["Si", 0.1667, 0.166, 0.5507], ["Si", 0.3332, 0.4994, 0.5504], ["Si", 0.4984, 0.8322, 0.5503], ["Si", 0.499, 0.3329, 0.55], ["Si", 0.6657, 0.6662, 0.5503], ["Si", 0.8331, 0.9989, 0.5495], ["Si", 0.6653, 0.1658, 0.5492], ["Si", 0.8334, 0.5012, 0.5505], ["Si", 0.9998, 0.8337, 0.5506], ["Si", 0.0009, 0.3343, 0.5499], ["C", 0.1667, 0.5, 0.5362], ["C", 0.3333, 0.8333, 0.5362], ["C", 0.1667, 1.0, 0.5362], ["C", 0.3333, 0.3333, 0.5362], ["C", 0.5, 0.6667, 0.5362], ["C", 0.5, 0.1667, 0.5362], ["C", 0.6667, 0.5, 0.5362], ["C", 0.8333, 0.8333, 0.5362], ["C", 0.6667, 1.0, 0.5362], ["C", 0.8333, 0.3333, 0.5362], ["C", 0.0, 0.6667, 0.5362], ["C", 0.0, 0.1667, 0.5362], ["Si", 0.1667, 0.5, 0.4943], ["Si", 0.3333, 0.8333, 0.4943], ["Si", 0.1667, 1.0, 0.4943], ["Si", 0.3333, 0.3333, 0.4943], ["Si", 0.5, 0.6667, 0.4943], ["Si", 0.5, 0.1667, 0.4943], ["Si", 0.6667, 0.5, 0.4943], ["Si", 0.8333, 0.8333, 0.4943], ["Si", 0.6667, 1.0, 0.4943], ["Si", 0.8333, 0.3333, 0.4943], ["Si", 0.0, 0.6667, 0.4943], ["Si", 0.0, 0.1667, 0.4943], ["C", 0.1667, 0.6667, 0.4804], ["C", 0.3333, 0.0, 0.4804], ["C", 0.1667, 0.1667, 0.4804], ["C", 0.3333, 0.5, 0.4804], ["C", 0.5, 0.8333, 0.4804], ["C", 0.5, 0.3333, 0.4804], ["C", 0.6667, 0.6667, 0.4804], ["C", 0.8333, 0.0, 0.4804], ["C", 0.6667, 0.1667, 0.4804], ["C", 0.8333, 0.5, 0.4804], ["C", 0.0, 0.8333, 0.4804], ["C", 0.0, 0.3333, 0.4804], ["Si", 0.1667, 0.6667, 0.4387], ["Si", 0.3333, 0.0, 0.4387], ["Si", 0.1667, 0.1667, 0.4387], ["Si", 0.3333, 0.5, 0.4387], ["Si", 0.5, 0.8333, 0.4387], ["Si", 0.5, 0.3333, 0.4387], ["Si", 0.6667, 0.6667, 0.4387], ["Si", 0.8333, 0.0, 0.4387], ["Si", 0.6667, 0.1667, 0.4387], ["Si", 0.8333, 0.5, 0.4387], ["Si", 0.0, 0.8333, 0.4387], ["Si", 0.0, 0.3333, 0.4387], ["C", 1.0, 0.5, 0.4249], ["C", 0.1667, 0.8333, 0.4249], ["C", 0.0, 0.0, 0.4249], ["C", 0.1667, 0.3333, 0.4249], ["C", 0.3333, 0.6667, 0.4249], ["C", 0.3333, 0.1667, 0.4249], ["C", 0.5, 0.5, 0.4249], ["C", 0.6667, 0.8333, 0.4249], ["C", 0.5, 1.0, 0.4249], ["C", 0.6667, 0.3333, 0.4249], ["C", 0.8333, 0.6667, 0.4249], ["C", 0.8333, 0.1667, 0.4249], ["Si", 1.0, 0.5, 0.383], ["Si", 0.1667, 0.8333, 0.383], ["Si", 0.0, 0.0, 0.383], ["Si", 0.1667, 0.3333, 0.383], ["Si", 0.3333, 0.6667, 0.383], ["Si", 0.3333, 0.1667, 0.383], ["Si", 0.5, 0.5, 0.383], ["Si", 0.6667, 0.8333, 0.383], ["Si", 0.5, 1.0, 0.383], ["Si", 0.6667, 0.3333, 0.383], ["Si", 0.8333, 0.6667, 0.383], ["Si", 0.8333, 0.1667, 0.383], ["C", 0.1667, 0.6667, 0.3691], ["C", 0.3333, 0.0, 0.3691], ["C", 0.1667, 0.1667, 0.3691], ["C", 0.3333, 0.5, 0.3691], ["C", 0.5, 0.8333, 0.3691], ["C", 0.5, 0.3333, 0.3691], ["C", 0.6667, 0.6667, 0.3691], ["C", 0.8333, 0.0, 0.3691], ["C", 0.6667, 0.1667, 0.3691], ["C", 0.8333, 0.5, 0.3691], ["C", 0.0, 0.8333, 0.3691], ["C", 0.0, 0.3333, 0.3691], ["H", 0.1667, 0.6667, 0.3455], ["H", 0.3333, 0.0, 0.3455], ["H", 0.1667, 0.1667, 0.3455], ["H", 0.3333, 0.5, 0.3455], ["H", 0.5, 0.8333, 0.3455], ["H", 0.5, 0.3333, 0.3455], ["H", 0.6667, 0.6667, 0.3455], ["H", 0.8333, 0.0, 0.3455], ["H", 0.6667, 0.1667, 0.3455], ["H", 0.8333, 0.5, 0.3455], ["H", 0.0, 0.8333, 0.3455], ["H", 0.0, 0.3333, 0.3455], ["Si", 0.0033, 0.4998, 0.0008], ["Si", 0.1654, 0.8323, 0.9995], ["Si", 0.0023, 0.9991, 0.0005], ["Si", 0.1696, 0.3331, 0.9997], ["Si", 0.3332, 0.6669, 0.9987], ["Si", 0.3425, 0.1707, 0.9999], ["Si", 0.5029, 0.504, 0.0008], ["Si", 0.6675, 0.8339, 0.0004], ["Si", 0.5028, 0.0016, 0.9979], ["Si", 0.6733, 0.3397, 0.0002], ["Si", 0.8341, 0.6711, 0.0003], ["Si", 0.8366, 0.1646, 0.9995], ["C", 0.1689, 0.6676, 0.0137], ["C", 0.3358, 0.0003, 0.0127], ["C", 0.1712, 0.1671, 0.0132], ["C", 0.3341, 0.5012, 0.0135], ["C", 0.5003, 0.8345, 0.0128], ["C", 0.5053, 0.3374, 0.014], ["C", 0.6677, 0.6689, 0.0146], ["C", 0.8355, 0.9995, 0.0139], ["C", 0.6697, 0.1685, 0.0126], ["C", 0.8377, 0.5039, 0.014], ["C", 0.0021, 0.8348, 0.0143], ["C", 0.0021, 0.3319, 0.0135], ["Si", 0.1673, 0.6669, 0.0554], ["Si", 0.3337, 0.9997, 0.055], ["Si", 0.1675, 0.1666, 0.0553], ["Si", 0.3332, 0.5004, 0.0553], ["Si", 0.4995, 0.8333, 0.055], ["Si", 0.501, 0.334, 0.0557], ["Si", 0.6668, 0.6671, 0.0558], ["Si", 0.8336, 0.9997, 0.0556], ["Si", 0.6669, 0.1667, 0.055], ["Si", 0.8341, 0.5007, 0.0556], ["Si", 0.0004, 0.8335, 0.0557], ["Si", 0.0002, 0.3328, 0.0554], ["C", 0.1667, 0.5, 0.0694], ["C", 0.3333, 0.8333, 0.0694], ["C", 0.1667, 1.0, 0.0694], ["C", 0.3333, 0.3333, 0.0694], ["C", 0.5, 0.6667, 0.0694], ["C", 0.5, 0.1667, 0.0694], ["C", 0.6667, 0.5, 0.0694], ["C", 0.8333, 0.8333, 0.0694], ["C", 0.6667, 1.0, 0.0694], ["C", 0.8333, 0.3333, 0.0694], ["C", 0.0, 0.6667, 0.0694], ["C", 0.0, 0.1667, 0.0694], ["Si", 0.1667, 0.5, 0.1113], ["Si", 0.3333, 0.8333, 0.1113], ["Si", 0.1667, 1.0, 0.1113], ["Si", 0.3333, 0.3333, 0.1113], ["Si", 0.5, 0.6667, 0.1113], ["Si", 0.5, 0.1667, 0.1113], ["Si", 0.6667, 0.5, 0.1113], ["Si", 0.8333, 0.8333, 0.1113], ["Si", 0.6667, 1.0, 0.1113], ["Si", 0.8333, 0.3333, 0.1113], ["Si", 0.0, 0.6667, 0.1113], ["Si", 0.0, 0.1667, 0.1113], ["C", 0.1667, 0.6667, 0.1252], ["C", 0.3333, 0.0, 0.1252], ["C", 0.1667, 0.1667, 0.1252], ["C", 0.3333, 0.5, 0.1252], ["C", 0.5, 0.8333, 0.1252], ["C", 0.5, 0.3333, 0.1252], ["C", 0.6667, 0.6667, 0.1252], ["C", 0.8333, 0.0, 0.1252], ["C", 0.6667, 0.1667, 0.1252], ["C", 0.8333, 0.5, 0.1252], ["C", 0.0, 0.8333, 0.1252], ["C", 0.0, 0.3333, 0.1252], ["Si", 0.1667, 0.6667, 0.1669], ["Si", 0.3333, 0.0, 0.1669], ["Si", 0.1667, 0.1667, 0.1669], ["Si", 0.3333, 0.5, 0.1669], ["Si", 0.5, 0.8333, 0.1669], ["Si", 0.5, 0.3333, 0.1669], ["Si", 0.6667, 0.6667, 0.1669], ["Si", 0.8333, 0.0, 0.1669], ["Si", 0.6667, 0.1667, 0.1669], ["Si", 0.8333, 0.5, 0.1669], ["Si", 0.0, 0.8333, 0.1669], ["Si", 0.0, 0.3333, 0.1669], ["C", 1.0, 0.5, 0.1807], ["C", 0.1667, 0.8333, 0.1807], ["C", 0.0, 0.0, 0.1807], ["C", 0.1667, 0.3333, 0.1807], ["C", 0.3333, 0.6667, 0.1807], ["C", 0.3333, 0.1667, 0.1807], ["C", 0.5, 0.5, 0.1807], ["C", 0.6667, 0.8333, 0.1807], ["C", 0.5, 1.0, 0.1807], ["C", 0.6667, 0.3333, 0.1807], ["C", 0.8333, 0.6667, 0.1807], ["C", 0.8333, 0.1667, 0.1807], ["Si", 1.0, 0.5, 0.2226], ["Si", 0.1667, 0.8333, 0.2226], ["Si", 0.0, 0.0, 0.2226], ["Si", 0.1667, 0.3333, 0.2226], ["Si", 0.3333, 0.6667, 0.2226], ["Si", 0.3333, 0.1667, 0.2226], ["Si", 0.5, 0.5, 0.2226], ["Si", 0.6667, 0.8333, 0.2226], ["Si", 0.5, 1.0, 0.2226], ["Si", 0.6667, 0.3333, 0.2226], ["Si", 0.8333, 0.6667, 0.2226], ["Si", 0.8333, 0.1667, 0.2226], ["C", 0.1667, 0.6667, 0.2365], ["C", 0.3333, 0.0, 0.2365], ["C", 0.1667, 0.1667, 0.2365], ["C", 0.3333, 0.5, 0.2365], ["C", 0.5, 0.8333, 0.2365], ["C", 0.5, 0.3333, 0.2365], ["C", 0.6667, 0.6667, 0.2365], ["C", 0.8333, 0.0, 0.2365], ["C", 0.6667, 0.1667, 0.2365], ["C", 0.8333, 0.5, 0.2365], ["C", 0.0, 0.8333, 0.2365], ["C", 0.0, 0.3333, 0.2365], ["H", 0.1667, 0.6667, 0.2602], ["H", 0.3333, 0.0, 0.2602], ["H", 0.1667, 0.1667, 0.2602], ["H", 0.3333, 0.5, 0.2602], ["H", 0.5, 0.8333, 0.2602], ["H", 0.5, 0.3333, 0.2602], ["H", 0.6667, 0.6667, 0.2602], ["H", 0.8333, 0.0, 0.2602], ["H", 0.6667, 0.1667, 0.2602], ["H", 0.8333, 0.5, 0.2602], ["H", 0.0, 0.8333, 0.2602], ["H", 0.0, 0.3333, 0.2602], ["Y", 0.9005, 0.2659, 0.7463], ["O", 0.8243, 0.6739, 0.6427], ["O", 0.0337, 0.8049, 0.8533], ["Y", 0.3278, 0.2286, 0.802], ["O", 0.9096, 0.3652, 0.9089], ["O", 0.3287, 0.9757, 0.7524], ["Y", 0.897, 0.2294, 0.871], ["Y", 0.0002, 0.7699, 0.6764], ["O", 0.003, 0.0013, 0.9637], ["Y", 0.7945, 0.5985, 0.746], ["O", 0.7578, 0.382, 0.7587], ["O", 0.6564, 0.0768, 0.7506], ["O", 0.5066, 0.5123, 0.9646], ["O", 0.7281, 0.0612, 0.9003], ["O", 0.7886, 0.859, 0.702], ["O", 0.1793, 0.2941, 0.7051], ["O", 0.1059, 0.0243, 0.7981], ["O", 0.3879, 0.4465, 0.9076], ["O", 0.9327, 0.0651, 0.7489], ["O", 0.8196, 0.5688, 0.6995], ["Y", 0.181, 0.1483, 0.9369], ["O", 0.4305, 0.7539, 0.7528], ["O", 0.6566, 0.3226, 0.6399], ["O", 0.006, 0.495, 0.9645], ["O", 0.5559, 0.6711, 0.848], ["Y", 0.6674, 0.8727, 0.7412], ["Y", 0.6426, 0.68, 0.6706], ["Y", 0.2047, 0.7171, 0.8634], ["O", 0.7325, 0.5201, 0.9072], ["Y", 0.7043, 0.2002, 0.9335], ["O", 0.9463, 0.2704, 0.7967], ["Y", 0.5083, 0.6749, 0.9333], ["O", 0.5063, 0.0072, 0.9613], ["O", 0.1888, 0.7445, 0.6969], ["La", 0.4706, 0.9345, 0.7939], ["O", 0.5059, 0.1825, 0.7994], ["La", 0.7604, 0.6427, 0.8669], ["O", 0.5181, 0.1851, 0.9074], ["La", 0.1429, 0.4629, 0.9266], ["O", 0.6835, 0.3536, 0.9635], ["O", 0.344, 0.4504, 0.8029], ["Y", 0.5246, 0.1914, 0.745], ["O", 0.3243, 0.6555, 0.6423], ["Y", 0.5342, 0.3765, 0.9322], ["O", 0.1659, 0.8421, 0.6419], ["Y", 0.3714, 0.4494, 0.8592], ["Y", 0.1363, 0.4876, 0.8046], ["O", 0.3312, 0.664, 0.9618], ["O", 0.835, 0.1501, 0.9631], ["O", 0.1285, 0.6832, 0.9076], ["O", 0.3295, 0.1533, 0.6422], ["Y", 0.1371, 0.0226, 0.7451], ["Y", 0.8321, 0.9763, 0.9324], ["Y", 0.9051, 0.0495, 0.8], ["Y", 0.0907, 0.0283, 0.8676], ["O", 0.716, 0.2207, 0.8462], ["O", 0.0364, 0.1556, 0.9024], ["La", 0.1724, 0.5136, 0.6762], ["Y", 0.585, 0.638, 0.8001], ["O", 0.8321, 0.6796, 0.9648], ["O", 0.3624, 0.1851, 0.9634], ["O", 0.4365, 0.5406, 0.6972], ["O", 0.1894, 0.4952, 0.8558], ["O", 0.423, 0.928, 0.8488], ["O", 0.7065, 0.7897, 0.9016], ["O", 0.6656, 0.8345, 0.9639], ["Y", 0.3427, 0.4658, 0.7404], ["O", 0.9809, 0.4899, 0.6448], ["O", 0.1706, 0.3267, 0.9632], ["O", 0.5102, 0.22, 0.6975], ["O", 0.6602, 0.8376, 0.6413], ["O", 0.6, 0.6156, 0.7523], ["O", 0.9866, 0.0011, 0.6439], ["Y", 0.3569, 0.3215, 0.6738], ["O", 0.136, 0.4862, 0.7522], ["Y", 0.5, 0.1724, 0.8603], ["O", 0.6782, 0.8739, 0.7928], ["Y", 0.3479, 0.9926, 0.672], ["O", 0.2945, 0.2082, 0.8509], ["O", 0.8921, 0.0329, 0.8482], ["Y", 0.9295, 0.603, 0.9355], ["O", 0.5864, 0.4161, 0.8422], ["O", 0.2255, 0.7355, 0.7997], ["O", 0.1754, 0.3313, 0.6437], ["Y", 0.3165, 0.8984, 0.9297], ["Y", 0.975, 0.0903, 0.6865], ["O", 0.972, 0.5374, 0.8239], ["Y", 0.7601, 0.3577, 0.679], ["O", 0.3409, 0.254, 0.7537], ["Y", 0.0275, 0.7593, 0.8054], ["O", 0.8895, 0.2616, 0.6972], ["O", 0.1557, 0.8243, 0.9634], ["O", 0.1242, 0.992, 0.6976], ["O", 0.4995, 0.4891, 0.6414], ["O", 0.786, 0.6274, 0.8], ["Y", 0.2172, 0.7341, 0.7441], ["O", 0.0205, 0.7718, 0.7549], ["Y", 0.5959, 0.8777, 0.8707], ["Y", 0.7475, 0.3803, 0.811], ["O", 0.2026, 0.0015, 0.9055], ["O", 0.4128, 0.7704, 0.9004], ["O", 0.4983, 0.9994, 0.6421]]}, "definitions": "The barrier for holes is the channel's valence edge less the insulator's, and that for electrons is the insulator's conduction edge less the channel's. By our own rule, the glass's valence edge passes over one filled level for every 20 anions, which in oxides usually puts it 0.2 to 0.7 eV under the highest, and with nitrogen can put it further. Its conduction edge passes over up to as many empty levels that are spread over fewer than ten atoms.", "notes_on_the_results": {"caveats": ["Half or more of this design's stacks partly crystallised, so its mean barriers aren't those of a wholly amorphous insulator."]}, "run_times": ["r²SCAN and HSE06 on the channel's crystal (8 atoms): 8 s on 16 vCPUs (Intel Xeon).", "melt, quench and vibrations of the glass with PET-MAD, 6 runs (100 atoms): 885 to 1,551 s each on 4 vCPUs (AMD EPYC, Intel Xeon).", "r²SCAN relaxation of the glass in the DFT code, 6 runs (100 atoms): 104 to 495 s each on 16 vCPUs (AMD EPYC, Intel Xeon).", "levels of the glass in the DFT code, once with HSE06 and twice with dielectric-dependent PBE0, 6 runs (100 atoms): 211 to 516 s each on 16 vCPUs (AMD EPYC, Intel Xeon).", "melt and quench of the insulator on the channel with PET-MAD, 10 runs (270 atoms): 835 to 1,070 s each on 16 vCPUs (AMD EPYC, Intel Xeon).", "r²SCAN relaxation of the stack in the DFT code, 10 runs (366 atoms): 202 to 827 s each on 16 vCPUs (Intel Xeon)."]}